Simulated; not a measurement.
{"formula": "Mo2Te3S", "space_group": "P3m1", "property": "relaxed structure and formation energy", "method": {"name": "r²SCAN+rVV10", "program": "dft", "known_error": "On layered crystals in our tests, it missed measured formation enthalpies by 0.08 eV per atom and volumes by 1.9% on average. Its competing phases and elements may have used any of our builds. Put on one zero, their energies agreed within 0.13 meV per atom in nine of ten, but about one magnetic run in fifty ended in another state."}, "notes": ["The values with spin–orbit coupling rest on a further run, with no atom moved. All the others leave it out.", "The hull is built from a list of measured and predicted phases of these elements, in the same method. Most of those were relaxed by a learned potential and then loosely by DFT, which in a few left the potential's cell as it was.", "In our tests the cohesive energies of 22 transition metals missed by 0.4 eV per atom on average, and a compound carries its elements' errors in proportion.", "A label such as Mo1 counts that element's sites, in the structure's order.", "The formation energy is relative to bcc Mo, trigonal Te and orthorhombic S₈."], "caution": "Some of these results are doubtful; see the notes after them.", "values": {"formation_energy_eV_per_atom": -0.426, "energy_above_hull_meV_per_atom": 52, "cohesive_energy_eV_per_atom": 4.19, "band_gap_eV": 0.27, "gap_is_direct": false, "least_direct_gap_eV": 0.54, "density_g_per_cm3": 7.15, "volume_Å3_per_atom": 23.5, "magnetic_order": "none", "formation_energy_with_spin_orbit_eV_per_atom": -0.418, "band_gap_with_spin_orbit_eV": 0.25, "least_direct_gap_with_spin_orbit_eV": 0.42, "dimensions_of_bonding": 2, "is_polar": true, "nearest_neighbours_Å": {"Mo–S": 2.46, "Mo–Te": 2.7}, "neighbours": {"Mo1": "3 S at 2.46 Å and 3 Te at 2.72 Å [MoS₃Te₃ trigonal prism]", "Mo2": "6 Te (3 at 2.70 and 3 at 2.71 Å) [MoTe₆ trigonal prism]", "Te1": "3 Mo at 2.71 Å", "Te2": "3 Mo at 2.70 Å", "Te3": "3 Mo at 2.72 Å", "S": "3 Mo at 2.46 Å"}, "shortest_distances_of_other_pairs_Å": {"Mo–Mo": 3.44}, "lowest_mixture_of_other_formulas": [{"formula": "MoTe2", "space_group": "P6_3/mmc", "share_of_atoms": 0.75, "formation_energy_eV_per_atom": -0.306, "structure_is_from": "the Materials Project"}, {"formula": "MoS2", "space_group": "P6_3/mmc", "share_of_atoms": 0.25, "formation_energy_eV_per_atom": -0.991, "structure_is_from": "the Materials Project"}], "energy_above_that_mixture_meV_per_atom": 52}, "structure": {"cell": {"a": 3.444, "c": 13.727}, "sites": [["Mo", "1a", 0, 0, 0], ["Mo", "1b", "1/3", "2/3", 0.4751], ["Te", "1a", 0, 0, 0.3413], ["Te", "1a", 0, 0, 0.6083], ["Te", "1b", "1/3", "2/3", 0.8647], ["S", "1b", "1/3", "2/3", 0.1049]], "relaxed_in": "r²SCAN+rVV10", "before_relaxation": {"source": "a calculated one from the Open Quantum Materials Database", "space_group": "P3m1", "cell": {"a": 3.461, "c": 14.217}, "sites": [["Mo", "1a", 0, 0, 0], ["Mo", "1b", "1/3", "2/3", 0.4854], ["Te", "1a", 0, 0, 0.3553], ["Te", "1a", 0, 0, 0.615], ["Te", "1b", "1/3", "2/3", 0.868], ["S", "1b", "1/3", "2/3", 0.1015]]}}, "notes_on_the_results": {"notes": ["DFT reaches this structure both by itself and after a learned potential has taken the relaxation's first steps. No distortion of lower symmetry was looked for, except any that an order of spins or orbitals brings, so the crystal may be unstable against one.", "With a gap as narrow as this crystal's, r²SCAN+rVV10 can put the wrong valley lowest, as it does in Ge.", "Through its 3 Te and 3 S, Mo1 shares edges with 6 Mo. Through its 6 Te, Mo2 shares edges with 6 Mo.", "The strongest bonds, judged by their lengths, form layers, and the shortest contact between those is Te–S at 3.81 Å.", "Another structure of this formula, one from the Materials Project in space group P3m1 too but with its atoms arranged differently, lies 33 meV per atom above the crystal.", "No moments survive from a start with parallel spins.", "The band gap is indirect, from Γ to H. The least direct gap lies at K.", "In r²SCAN+rVV10, a gap as narrow as this crystal's is often half the real one, or less."]}, "run_times": {"relaxation_and_ground_state": ["The learned potential PET-MAD, first guess at the structure, which DFT may not use (6 atoms): 11 s on 4 vCPUs (AMD EPYC).", "r²SCAN+rVV10 single point, 7 runs (6 atoms): from 7 s (98 k-points, light settings) to 11 s (288 k-points) on 4 vCPUs (AMD EPYC), summing to 66 s.", "r²SCAN+rVV10 relaxation, 2 runs (6 atoms): 15 s (98 k-points, 6 steps) and 19 s (162 k-points, 8 steps) on 4 vCPUs (AMD EPYC).", "r²SCAN+rVV10 relaxation (6 atoms, 288 k-points, 3 steps): 8 s on 16 vCPUs (AMD EPYC).", "r²SCAN+rVV10 single point with band energies, 2 runs (6 atoms, 225 k-points): 11 s (bands at 16 k-points) and 25 s (bands at 116 k-points) on 4 vCPUs (AMD EPYC).", "r²SCAN+rVV10+SOC single point with band energies (6 atoms, 98 k-points, bands at 9 k-points): 15 s on 4 vCPUs (AMD EPYC).", "Together these used 13 vCPU-minutes."]}}